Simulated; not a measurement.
{"formula": "Ba2CaCu2", "space_group": "P4/mbm", "property": "electric field gradients and quadrupole couplings", "method": {"name": "r²SCAN", "program": "dft", "known_error": "In our tests on 74 crystals, 83 quadrupole couplings of various elements lay typically 10% from the measured ones, and within 25% four times in five, though small ones can be far off."}, "notes": ["The gradients are for atoms at rest. Vzz is the tensor's principal value of largest size. A coupling is the size of eQVzz/h, for the isotope's tabulated quadrupole moment Q (Stone, IAEA, INDC(NDS)-0833, 2021)."], "caution": "Some of these results are doubtful; see the notes after them.", "values": {"sites": {"Ba": {"Vzz_1e21_V_per_m2": -4.82, "asymmetry": 0.69, "isotope": "137Ba", "quadrupole_coupling_size_MHz": 27.5, "highest_NQR_line_MHz": 14.8}, "Ca": {"Vzz_1e21_V_per_m2": 0.28, "asymmetry": 0.0, "isotope": "43Ca", "quadrupole_coupling_size_MHz": 0.278, "highest_NQR_line_MHz": 0.06}, "Cu": {"Vzz_1e21_V_per_m2": 2.84, "asymmetry": 0.66, "Vzz_axis": "along c", "isotope": "63Cu", "quadrupole_coupling_size_MHz": 15.1, "highest_NQR_line_MHz": 8.09}}}, "structure": {"cell": {"a": 8.458, "c": 4.709}, "sites": [["Ba", "4g", 0.173, 0.673, 0], ["Ca", "2b", 0, 0, 0.5], ["Cu", "4h", 0.3951, 0.8951, 0.5]], "relaxed_in": "r²SCAN", "starting_structure": "a calculated one from the Alexandria database"}, "ground_state": {"method": "r²SCAN", "program": "dft", "energy_above_hull_meV_per_atom": 106, "magnetic_order": "none"}, "notes_on_the_results": {"notes": ["By Löwdin's projections, Cu's d orbitals hold 9.80 electrons, and dxy + dx²−y² − (dxz + dyz)/2 − dz² is 0.00, with z along the axis of Vzz. These counts move charge from anions to cations, so they compare only between sites with like neighbours, and to about 0.03 electron. A positive imbalance makes Vzz more positive, but uneven p orbitals, which aren't counted, often outweigh it.", "At Ba and Ca, a coarser mesh of k-points may change the gradient by up to a quarter, or by 0.04 × 10²¹ V/m² where it is small."]}, "run_times": {"this_property": ["r²SCAN single point with electric field gradients, 2 runs (10 atoms): 17 s (576 k-points) and 20 s (1,176 k-points) on 16 vCPUs (AMD EPYC).", "r²SCAN single point (10 atoms, 252 k-points): 38 s on 4 vCPUs (AMD EPYC).", "Together these used 12 vCPU-minutes."]}}